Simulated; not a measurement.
{"formula": "Na2UTeO7", "space_group": "Ama2", "property": "Seebeck coefficient against doping and temperature", "of": {"carriers": "holes"}, "method": {"name": "Boltzmann equation at a constant relaxation time, on r²SCAN's bands with spin–orbit coupling", "program": "The DFT code and BoltzTraP2 26.3.1", "known_error": "In our only tests with gaps over 1 eV in r²SCAN, on three oxides and TiCoSb, whose gaps reach 2.2 eV, it fell short of all 14 measured coefficients, typically by a third."}, "notes": ["BoltzTraP2 interpolated the bands from 110 k-points that symmetry leaves distinct, and misses further points near the edges by about 1 meV.", "Each mass is that of one parabolic band with as many holes and the same conductivity or Seebeck coefficient.", "The values without an axis are for grains of all orientations side by side.", "While one sign of carrier conducts, the coefficient depends on how the relaxation time changes with energy, and not on its length. The second set of values has scattering in proportion to the density of states, which in doped crystals missed measurements by more, nearly always falling short, and sometimes had the wrong sign.", "Doping only moves the Fermi level in the static crystal's bands, which is crude at 10²¹ per cm³. Phonon drag and polarons are left out, and whether the crystal can be so doped or so heated isn't calculated.", "The remaining notes are on the crystal's structure and ground state.", "Where empty 5f levels set the gap, that in r²SCAN can be far narrower than a hybrid functional's, and we haven't tested it against measurement.", "With spin–orbit coupling a gap in r²SCAN is usually too narrow, so it needn't be nearer the real one than the gap without."], "caution": "Some of these results are doubtful; see the notes after them.", "structure": {"cell": {"a": 7.534, "b": 10.406, "c": 7.531}, "sites": [["Na", "4a", 0, 0, 0], ["Na", "4b", 0.25, 0.2305, 0.2621], ["U", "4b", 0.25, 0.2373, 0.75], ["Te", "4a", 0, 0, 0.5188], ["O", "4b", 0.25, 0.0532, 0.5262], ["O", "4b", 0.25, 0.1474, 0.964], ["O", "4b", 0.25, 0.3279, 0.5401], ["O", "8c", 0.0175, 0.371, 0.1955], ["O", "8c", 0.0457, 0.3786, 0.8363]], "relaxed_in": "r²SCAN", "starting_structure": "a calculated one from the Materials Project"}, "values": {"net_doping_per_cm3": [1e+18, 1e+19, 1e+20, 1e+21], "seebeck_coefficient_microvolt_per_K": {"300 K": [755, 556, 358, 160], "600 K": [795, 597, 398, 196], "900 K": [813, 614, 416, 214]}, "seebeck_coefficient_with_scattering_by_density_of_states_microvolt_per_K": {"300 K": [741, 543, 347, 169], "600 K": [801, 603, 405, 205], "900 K": [818, 619, 420, 218]}, "seebeck_coefficient_by_axis_microvolt_per_K": {"a": {"300 K": [734, 536, 339, 151], "600 K": [808, 610, 412, 217], "900 K": [835, 637, 438, 239]}, "b": {"300 K": [747, 548, 351, 161], "600 K": [811, 613, 414, 217], "900 K": [834, 635, 437, 236]}, "c": {"300 K": [760, 561, 363, 161], "600 K": [788, 590, 391, 187], "900 K": [802, 604, 405, 202]}}, "conductivity_over_relaxation_time_1e18_per_ohm_m_s": {"300 K": [0.0036, 0.036, 0.36, 3.2], "600 K": [0.0027, 0.027, 0.27, 2.5], "900 K": [0.0022, 0.022, 0.22, 2.0]}, "conductivity_over_relaxation_time_by_axis_1e18_per_ohm_m_s": {"a": {"300 K": [0.0009, 0.0089, 0.087, 0.72], "600 K": [0.00066, 0.0066, 0.065, 0.61], "900 K": [0.00058, 0.0058, 0.058, 0.56]}, "b": {"300 K": [0.0023, 0.023, 0.22, 1.9], "600 K": [0.0018, 0.018, 0.18, 1.7], "900 K": [0.0016, 0.016, 0.16, 1.5]}, "c": {"300 K": [0.0076, 0.076, 0.76, 7.1], "600 K": [0.0057, 0.057, 0.56, 5.3], "900 K": [0.0044, 0.044, 0.44, 4.1]}}, "fermi_level_below_the_valence_band_top_eV": {"300 K": [-0.17, -0.11, -0.05, 0.02], "600 K": [-0.39, -0.27, -0.15, -0.02], "900 K": [-0.62, -0.44, -0.26, -0.07]}, "conductivity_mass_in_electron_masses": {"300 K": [7.8, 7.9, 7.9, 8.7], "600 K": [10, 10, 10, 11], "900 K": [13, 13, 13, 14]}, "seebeck_mass_in_electron_masses": {"300 K": [7.6, 7.6, 7.5, 6.7], "600 K": [5.2, 5.2, 5.1, 4.7], "900 K": [3.9, 3.9, 3.9, 3.6]}, "highest_power_factor_over_relaxation_time_1e10_W_per_m_K2_s": {"300 K": 8.5, "600 K": 9.7, "900 K": 9.3}, "doping_at_that_power_factor_per_cm3": {"300 K": 7e+20, "600 K": 1e+21, "900 K": 1e+21}, "seebeck_coefficient_at_that_power_factor_microvolt_per_K": {"300 K": 187, "600 K": 196, "900 K": 214}, "gap_of_these_bands_eV": 2.0}, "ground_state": {"method": "r²SCAN", "program": "dft", "energy_above_hull_meV_per_atom": 0, "magnetic_order": "none"}, "notes_on_the_results": {"notes": ["The holes are so heavy that they may hop rather than move in bands, which the calculation assumes.", "The bands have a gap of 2.00 eV, against a gap of 2.21 eV without spin–orbit coupling. r²SCAN puts empty f bands too low and filled ones too high, so these results would be unreliable if the narrow f bands of U lay near a band edge, which this calculation doesn't tell.", "Within 0.3 eV of their top, the valence bands have maxima at the zone-boundary point k = (0.5, 0.5, 0.5) (2 valleys), at a point near k = (0.5, 0, 0.57) (2 valleys, in one spin–orbit branch, 0.07 eV lower), at a point near k = (0.5, 0, 0.53) (2 valleys, in one spin–orbit branch, 0.17 eV lower) and at the zone-boundary point k = (0, 0.5, 0.5) (2 valleys, in one spin–orbit branch, 0.18 eV lower). Here k is in the reciprocal axes of the conventional cell. Valleys with a barrier of under 15 meV between them count as one. Where the coupling parts the spins, a valley that is named for a point may lie beside it.", "The highest power factor is sought among the dopings of 10¹⁷ to 10²¹ per cm³ that give the coefficient the carriers' own sign, and leave the Fermi level within 0.5 eV of the gap. At 600 and 900 K it is still rising at one of those limits."]}, "run_times": {"this_property": ["r²SCAN+SOC single point with band energies, 2 runs (22 atoms, 36 k-points): 41 s (bands at 32 k-points) and 3.2 min (bands at 118 k-points) on 16 vCPUs (Intel Xeon).", "BoltzTraP2, band interpolation and Boltzmann transport (22 atoms, 34 bands, 110 irreducible k-points): 7 s on 4 vCPUs (AMD EPYC).", "BoltzTraP2, band interpolation and search for valleys (22 atoms, 34 bands, 110 irreducible k-points): 2 s on 4 vCPUs (AMD EPYC).", "Together these used 62 vCPU-minutes."]}}